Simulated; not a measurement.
{"formula": "BiB2O4(OH)", "space_group": "P3_1", "property": "dielectric response", "method": {"name": "r²SCAN perturbation theory, at 0 K", "program": "dft", "known_error": "In our tests of r²SCAN on salts of Pb or Bi, without spin–orbit coupling, the static permittivity was typically 17% from the measured one and up to 68% (12 crystals), and no electronic permittivity under 10 was compared with a measurement, but no tested crystal was molecular or hydrogen-bonded."}, "notes": ["Harmonic stretches of bonds to H lie several per cent above the real ones.", "r²SCAN can greatly overstate the polar distortion of a salt of Pb or Bi, and the frequencies and the static permittivity may then be well off.", "Any group that turns in the real crystal, and would add to the static permittivity, is held here in one orientation.", "The indices and the reflectance, at normal incidence, hold well below the gap and above the vibrations, and the polarisability is by Clausius and Mossotti's relation. A single permittivity is a mean over directions, and the single index and the reflectance follow from the mean electronic permittivity. The principal indices are listed lowest first, and the birefringence is their spread.", "Tensors have x along a and y in the plane of a and b, and a Born tensor is that of the atom at its site's listed position, with a row for each direction of the field. An element's sites are numbered in the structure's order.", "The listed frequencies are harmonic, at Γ and transverse, with each degenerate set given once. Stability away from Γ wasn't calculated.", "The static permittivity is for a cell that keeps its shape, so it leaves out any part from a piezoelectric strain.", "The remaining notes are on the crystal's structure and ground state.", "With spin–orbit coupling a gap in r²SCAN is usually too narrow, so it needn't be nearer the real one than the gap without."], "structure": {"cell": {"a": 6.688, "c": 6.681}, "sites": [["Bi", "3a", 0.0505, 0.4328, 0], ["H", "3a", 0.5681, 0.2388, 1.0093], ["B", "3a", 0.1105, 0.103, 0.402], ["B", "3a", 0.3899, 0, 0.2156], ["O", "3a", 0.0125, 0.0677, 0.9293], ["O", "3a", 0.1335, 0.3353, 0.4081], ["O", "3a", 0.144, 0.5765, 0.6929], ["O", "3a", 0.3405, 0.1487, 0.3438], ["O", "3a", 0.5455, 0.3968, 0.7694]], "relaxed_in": "r²SCAN", "starting_structure": "a calculated one from the Materials Cloud three-dimensional crystals database, as copied in the data set Massive Atomic Diversity"}, "values": {"static_permittivity": 19.8, "electronic_permittivity": 3.92, "ionic_permittivity": 15.9, "refractive_index": 1.98, "principal_refractive_indices": [1.98, 1.98, 1.983], "birefringence": 0.002, "reflectance_below_the_gap": 0.108, "electronic_polarisability_Å3_per_formula_unit": 10.2, "static_permittivity_tensor": [[20.3, 0, 0], [0, 20.3, 0], [0, 0, 18.9]], "electronic_permittivity_tensor": [[3.92, 0, 0], [0, 3.92, 0], [0, 0, 3.93]], "born_charges_e": [{"site": "Bi", "mean": 4.48, "tensor": [[4.5, 0.03, -0.05], [0.01, 4.88, -0.18], [0.31, 0.2, 4.08]]}, {"site": "H", "mean": 0.55, "tensor": [[0.4, -0.08, 0.09], [-0.02, 0.55, -0.11], [0.1, -0.08, 0.7]]}, {"site": "B1", "mean": 2.51, "tensor": [[2.3, 0.08, 0.47], [-0.15, 2.88, 0.53], [0.22, -0.11, 2.36]]}, {"site": "B2", "mean": 2.63, "tensor": [[2.39, 0.05, 0.23], [0.29, 2.5, -0.2], [0.42, -0.11, 3.01]]}, {"site": "O1", "mean": -2.02, "tensor": [[-1.42, 0.58, -0.32], [0.67, -2.57, 0.18], [-0.46, 0.05, -2.06]]}, {"site": "O2", "mean": -2.15, "tensor": [[-2.26, 0.2, 0.41], [0.21, -2.2, -0.01], [0.49, 0.08, -1.97]]}, {"site": "O3", "mean": -2.17, "tensor": [[-1.01, -0.49, -0.07], [-0.45, -3.01, 0.04], [0.01, 0.22, -2.5]]}, {"site": "O4", "mean": -2.16, "tensor": [[-2.3, 0.48, 0.18], [0.32, -2.31, 0.01], [0.23, -0.09, -1.86]]}, {"site": "O5", "mean": -1.69, "tensor": [[-1.08, 0.46, 0.11], [0.42, -2.21, -0.5], [0.13, -0.36, -1.76]]}], "infrared_active_frequencies_cm-1": [56, 62, 82, 100, 119, 120, 147, 159, 181, 192, 210, 249, 287, 295, 312, 324, 369, 375, 381, 465, 475, 526, 539, 549, 591, 595, 624, 647, 651, 699, 708, 725, 745, 769, 838, 845, 899, 902, 912, 927, 933, 970, 982, 989, 1016, 1060, 1073, 1116, 1241, 1246, 3524, 3574], "permittivity_that_each_adds": [0.22, 2.2, 2.2, 1.99, 0.28, 0.97, 4.86, 0.51, 0.13, 0.12, 0.22, 0.01, 0.04, 0.01, 0.05, 0.09, 0.0, 0.06, 0.0, 0.03, 0.06, 0.0, 0.01, 0.04, 0.12, 0.0, 0.01, 0.02, 0.01, 0.0, 0.0, 0.04, 0.11, 0.12, 0.16, 0.05, 0.04, 0.13, 0.2, 0.09, 0.11, 0.2, 0.05, 0.01, 0.22, 0.04, 0.01, 0.01, 0.01, 0.0, 0.01, 0.0], "other_optical_frequencies_cm-1": [], "highest_polar_longitudinal_frequency_cm-1": 3577}, "ground_state": {"method": "r²SCAN", "program": "dft", "energy_above_hull_meV_per_atom": 5, "magnetic_order": "none"}, "notes_on_the_results": {"notes": ["Of the 15.9 that the ions add to the mean permittivity, 4.86 comes from the vibration at 147 cm⁻¹ (kinetic energy 51% O and 39% Bi), 2.20 from that at 62 cm⁻¹ (85% Bi and 13% O) and 2.20 from that at 82 cm⁻¹ (64% Bi and 31% O). The lowest vibration that adds 0.1 or more is at 56 cm⁻¹ (89% Bi), and adds 0.22. The polar vibrations' mean frequency, weighted by what each adds and taken over inverse squares, is 102 cm⁻¹.", "The lowest optical vibration's kinetic energy is 89% Bi, and the highest one's 94% H.", "The remaining notes are on the crystal's structure and ground state.", "Without spin–orbit coupling, a wide gap in r²SCAN of an oxide of Bi is typically within about 10% of the measured edge of absorption."]}, "run_times": {"this_property": ["r²SCAN DFPT Γ-point phonons, permittivity and Born charges with their ground state (27 atoms, 4×4×4 k-mesh, further k-points of its own for the field's response): 65 s on 16 vCPUs (AMD EPYC)."]}}